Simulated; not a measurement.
{"formula": "Gd3Au3Bi4", "space_group": "I-43d", "property": "lattice thermal conductivity", "of": {"temperature_K": 300}, "method": {"name": "the phonons' Boltzmann equation with three-phonon, four-phonon and isotope scattering but none by spins, and wave-like tunnelling between branches, on forces from r²SCAN+rVV10", "program": "The DFT code, phono3py 4.13 and FourPhonon 1.3, with our own scripts for the force constants", "known_error": "In our test of r²SCAN near 300 K on 44 crystals that are bonded in three dimensions, it lay typically 13% above single crystals' measured values and 50% above polycrystals', and one in ten was off by a factor of 2. None of those was a metal or a magnet, or held hydrogen."}, "notes": ["The crystal is taken as perfectly ordered, and any mixing of its elements on one kind of site, as in a solid solution, would usually lower the conductivity, and greatly if their masses differ widely.", "The conductivity is a mean over directions, for the perfect lattice as it is at 0 K, whether or not that survives to this temperature.", "The force constants were fitted to the forces in 26 randomly displaced supercells, with Born charges found by perturbation theory with PBEsol, on the crystal as relaxed in that.", "The strongest bonds set the cubic forces' share, which says little of a loosely held atom.", "The carriers' medians are weighted by the heat that each mode carries, and that of the free path needn't be the product of the other two. These medians follow whichever modes still carry the heat, so more scattering can raise them.", "Branches are counted from the lowest at each wavevector.", "The phonons' mesh has 343 wavevectors, and a listed mode's share of the heat is that of all its equivalent wavevectors together. The modes nearest Γ also stand for the longer waves that the mesh misses, so their shares, and those of the lowest frequencies, depend on the mesh.", "Tunnelling between branches is in the conductivity, and is left out of the shares of the heat and of the medians.", "The heat capacity and the diffusivity too are the vibrations' alone.", "Wavevectors q are in the reciprocal axes of the conventional cell.", "The vibrations are calculated without spin–orbit coupling, which can shift them with such heavy atoms.", "The remaining notes are on the crystal's structure and ground state.", "The ground state's band edges weren't searched for again with spin–orbit coupling, so its gap with that may be too wide. The ground state's two gaps alone don't show whether spin–orbit coupling has inverted the bands.", "Without spin–orbit coupling, the gap in r²SCAN+rVV10 of a compound of Pb, Bi or Po can be far wider than the real one, as it is in PbTe and Bi₂Te₃.", "With spin–orbit coupling a gap in r²SCAN+rVV10 is usually too narrow, unless the bands are inverted, so it needn't be nearer the real one than the gap without.", "r²SCAN+rVV10 can choose the wrong magnetic order, or give one to a crystal that really has none."], "values": {"conductivity_W_per_m_K": 1.3, "isotopically_pure_conductivity_W_per_m_K": 1.3, "conductivity_in_100_nm_grains_W_per_m_K": 0.87, "frequency_below_which_heat_is_carried_in_100_nm_grains_cm-1": {"50%": 29, "90%": 83}, "percent_of_heat_by_the_lowest_three_branches_in_100_nm_grains": 72, "lattice_thermal_diffusivity_mm2_per_s": 0.84, "isochoric_heat_capacity_MJ_per_m3_K": 1.58, "heat_carriers": {"median_free_path_nm": 49, "median_speed_km_per_s": 1.6, "median_lifetime_ps": 31, "percent_of_heat_capacity_that_carries_half_the_heat": 0.39}, "frequency_below_which_heat_is_carried_cm-1": {"50%": 22, "90%": 57}, "percent_of_heat_by_frequency_cm-1": {"0 to 20": 35, "20 to 30": 35, "30 to 40": 14, "40 to 50": 4, "50 to 60": 4, "60 to 70": 0, "70 to 80": 2, "80 to 90": 1, "90 to 100": 2, "over 100": 3}, "percent_of_heat_by_branch": {"1": 31, "2": 23, "3": 29, "4": 1, "5": 1, "6": 0, "7 to 60": 16}, "modes_that_carry_the_most_heat": [{"branch": 3, "at": "q = (1/7, 1/7, 0)", "equivalent_wavevectors": 12, "frequency_cm-1": 22, "speed_km_per_s": 3.1, "lifetime_ps": 39, "percent_of_heat": 16.2}, {"branch": 1, "at": "q = (1/7, 1/7, 0)", "equivalent_wavevectors": 12, "frequency_cm-1": 11, "speed_km_per_s": 1.6, "lifetime_ps": 120, "percent_of_heat": 13.3}, {"branch": 2, "at": "q = (1/7, 1/7, 0)", "equivalent_wavevectors": 12, "frequency_cm-1": 12, "speed_km_per_s": 1.8, "lifetime_ps": 71, "percent_of_heat": 9.4}, {"branch": 3, "at": "q = (2/7, 1/7, 1/7)", "equivalent_wavevectors": 24, "frequency_cm-1": 36, "speed_km_per_s": 2.6, "lifetime_ps": 14, "percent_of_heat": 5.8}, {"branch": 3, "at": "q = (2/7, 0, 0)", "equivalent_wavevectors": 6, "frequency_cm-1": 30, "speed_km_per_s": 3.0, "lifetime_ps": 33, "percent_of_heat": 5.1}, {"branch": 1, "at": "q = (2/7, 1/7, 1/7)", "equivalent_wavevectors": 24, "frequency_cm-1": 19, "speed_km_per_s": 1.5, "lifetime_ps": 33, "percent_of_heat": 4.9}, {"branch": 2, "at": "q = (2/7, 1/7, 1/7)", "equivalent_wavevectors": 24, "frequency_cm-1": 20, "speed_km_per_s": 1.6, "lifetime_ps": 26, "percent_of_heat": 3.9}, {"branch": 1, "at": "q = (3/7, 2/7, 1/7)", "equivalent_wavevectors": 48, "frequency_cm-1": 27, "speed_km_per_s": 1.3, "lifetime_ps": 16, "percent_of_heat": 2.8}], "heat_capacity_weighted_anharmonic_linewidth_percent_of_frequency": 1.6, "cubic_forces_at_classical_thermal_displacements_percent_of_harmonic": 20, "four_phonon_percent_of_heat_carrying_phonons_scattering": 5, "tunnelling_percent_of_conductivity": 11}, "structure": {"cell": {"a": 10.1}, "sites": [["Gd", "12a", 0.375, 0, 0.25], ["Au", "12b", 0.875, 0, 0.25], ["Bi", "16c", 0.0901, 0.0901, 0.0901]], "relaxed_in": "r²SCAN+rVV10", "starting_structure": "a calculated one from the Open Quantum Materials Database"}, "ground_state": {"method": "r²SCAN+rVV10", "program": "dft", "energy_above_hull_meV_per_atom": 0, "magnetic_order": "antiferromagnetic"}, "notes_on_the_results": {"notes": ["The forces are those of the antiferromagnetic state that was calculated, at 0 K. Its spins then have less symmetry than the crystal, so the fit averages the force constants over their domains, and misses the harmonic forces by 1.1%. Heat that the spins carry is left out, and so is their scattering of phonons. That scattering would lower the lattice's part, above all where the spins are disordered. In our test at 300 K, MnF₂, MnO and MnTe, and NiO and Fe₂O₃ with a U, came out at 0.7 to 1.4 times their measured conductivities, but Cr₂O₃ at 3.4 times.", "The conductivity would be 5% higher without four-phonon scattering, and unchanged in the relaxation-time approximation.", "Our own correction for the longest sound waves, which phono3py's mesh samples poorly, gives 18% of the conductivity.", "The grains' walls are taken to scatter every phonon. The conductivity in grains includes 0.15 W/(m K) of tunnelling, which was calculated again with the walls' scattering added to the modes' widths.", "Tunnelling isn't calculated again for the mean values without four-phonon scattering and with one isotope of each element, but is held at 0.15 W/(m K).", "By the fitted force constants, the lowest optical mode at Γ is 42 cm⁻¹, with 55% of its kinetic energy on Au, 25% on Bi and 20% on Gd; and the lowest mode of the waves that double the cell, at N, is 33 cm⁻¹, moving the atoms mostly across the wavevector, with 40% of its kinetic energy on Au, 35% on Bi and 24% on Gd. Under 40 cm⁻¹ the fit can be off by tens of cm⁻¹, and can hide a weak instability. A mode can be low because its atoms are heavy, so these shares needn't show which atom is held most loosely.", "A separate calculation of its harmonic spectrum, by frozen waves, found no imaginary mode at its own wavevectors."]}, "run_times": {"this_property": ["Drawing of randomly displaced supercells: 2 s on 4 vCPUs (AMD EPYC).", "r²SCAN+rVV10 single point, 30 runs (spin-polarised): from 3.1 min (120 atoms, 4 k-points) to 17 min (200 atoms, 4 k-points) on 16 vCPUs, summing to 3.4 h.", "PBEsol single point, 3 runs (40 atoms, spin-polarised): from 99 s (3×3×3 k-mesh) to 2.7 min (36 k-points) on 16 vCPUs, summing to 6.2 min.", "PBEsol relaxation (40 atoms, 3×3×3 k-mesh, spin-polarised, 5 steps): 3.8 min on 16 vCPUs (Intel Xeon).", "PBEsol single point with band energies, 4 runs (40 atoms, 36 k-points, spin-polarised): from 1.9 min (bands at 22 k-points) to 9.8 min (bands at 33 k-points) on 16 vCPUs, summing to 25 min.", "PBEsol DFPT permittivity and Born charges with their ground state (40 atoms, 36 k-points, spin-polarised): 4.4 h on 32 vCPUs (Intel Xeon).", "phono3py and FourPhonon, phonon Boltzmann transport with three-phonon scattering and randomly sampled four-phonon processes, after a fit of force constants to given forces (20 atoms, 343 three-phonon q-points): 68 s on 16 vCPUs (AMD EPYC).", "Together these used 204 vCPU-hours."]}}